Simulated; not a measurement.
{"formula": "Bi3FeMo2O12", "space_group": "C2/c", "property": "relaxed structure and ground state", "method": {"name": "PBE+U (U = 3.5 eV on Fe and 4.38 eV on Mo)", "program": "dft", "in_general": "The crystal is relaxed with density functional theory in a plane-wave PAW code, using PBE+U, with spin. That is PBE, a GGA functional, with Dudarev's U of 2.4 eV on V, 2.8 eV on Cr, 3.9 eV on Mn, 3.5 eV on Fe, 3.32 eV on Co, 6.2 eV on Ni, 4.38 eV on Mo and 6.2 eV on W. DFT starts from a learned potential's guess (PET-MAD or PET-OMat) where that lies near the starting structure, and from the starting structure too where the guess goes far. A few collinear magnetic orders are tried wherever a moment survives, and the relaxation keeps the starting symmetry unless such an order, or an order of the orbitals, lowers it. All this is at 0 K, for perfectly ordered crystals, without zero-point energy, spin–orbit coupling or long-range dispersion forces. Each U acts on the metal's d orbitals, made orthogonal to its neighbours' orbitals. The values are those that Wang et al. use (2021, Sci. Rep. 11, 15496), but we refitted V's, Cr's and Fe's to measured enthalpies, since theirs act on other orbitals and are too strong on these. With a U the d electrons can settle in several states. So where a magnetic ion's electrons have a choice of orbitals, or a magnet has little or no gap, the DFT code searches for the lowest state within the cell. Where its orbitals have less symmetry than the crystal, the atoms are free to follow.", "caveats": ["Spin–orbit coupling, which is left out, may narrow this gap. In our tests on 266 insulators with bismuth, pooled over methods from PBE and r²SCAN to hybrids and G₀W₀, it took 0.45 eV off the gap in the median, and up to 1.7.", "The reference energies of O₂, F₂, Cl₂ and each metal with a U, and most values of U, were fitted to measured formation enthalpies, which may have included this crystal's."]}, "values": {"volume_Å3_per_atom": 14.38, "density_g_per_cm3": 6.84, "formation_energy_eV_per_atom": -1.798, "band_gap_eV": 2.3, "least_direct_gap_eV": 2.3, "magnetic_order": "antiferromagnetic", "net_spin_moment_μB_per_formula_unit": 0.0, "largest_atomic_spin_moment_μB": 3.76}, "structure": {"cell": {"a": 17.111, "b": 11.876, "c": 5.345, "beta": 107.57}, "sites": [["Bi", "4e", 0, 0.1572, 0.25], ["Bi", "8f", 0.1517, 0.3884, 0.4079], ["Fe", "4e", 0, 0.619, 0.25], ["Mo", "8f", 0.1683, 0.129, 0.9253], ["O", "8f", 0.0495, 0.2977, 0.527], ["O", "8f", 0.088, 0.4579, 0.0046], ["O", "8f", 0.0915, 0.0493, 0.7007], ["O", "8f", 0.116, 0.2091, 0.1208], ["O", "8f", 0.2161, 0.2122, 0.7395], ["O", "8f", 0.2464, 0.0432, 0.1397]], "relaxed_in": "PBE+U (U = 3.5 eV on Fe and 4.38 eV on Mo)", "starting_structure": "a calculated one from the Materials Project", "before_relaxation": {"space_group": "C2/c", "cell": {"a": 17.137, "b": 11.834, "c": 5.348, "beta": 107.61}, "sites": [["Bi", "4e", 0, 0.1559, 0.25], ["Bi", "8f", 0.1519, 0.3876, 0.41], ["Fe", "4e", 0, 0.6181, 0.25], ["Mo", "8f", 0.1681, 0.1284, 0.9244], ["O", "8f", 0.0498, 0.2967, 0.5293], ["O", "8f", 0.0879, 0.4585, 0.0076], ["O", "8f", 0.0904, 0.0475, 0.6969], ["O", "8f", 0.1158, 0.2095, 0.1231], ["O", "8f", 0.2167, 0.2124, 0.737], ["O", "8f", 0.247, 0.0416, 0.1417]]}}, "notes_on_the_results": {"notes": ["Relaxed Bi₃FeMo₂O₁₂: space group C2/c, 36 atoms in the primitive cell, 14.38 Å³ per atom, 6.84 g/cm³", "Neighbours: Bi1 has 8 O (4 at 2.22 to 2.37 and 4 at 2.76 to 2.96 Å). Bi2 has 8 O (3 at 2.26 to 2.30 and 5 at 2.59 to 2.87 Å). Fe has 4 O at 1.93 Å [FeO₄ tetrahedron, angles 102 to 123°]. Mo has 4 O at 1.76 to 1.83 Å [MoO₄ tetrahedron, angles 106 to 115°]. O1 and O2 have 1 Fe at 1.93 Å and 2 Bi at 2.22 to 2.30 Å. O3 and O5 have 1 Mo at 1.76 to 1.77 Å and 2 Bi at 2.75 to 2.96 Å. O4 and O6 have 1 Mo at 1.79 to 1.83 Å and 2 Bi at 2.37 to 2.65 Å. The shortest Bi–Fe distance is 3.60 Å, Bi–Bi 3.70 Å, Bi–Mo 3.80 Å, Fe–Fe 3.89 Å and Mo–Mo 3.92 Å.", "Formation energy: −1.798 eV per atom, from rhombohedral Bi (space group R-3m), Fe's fitted energy, Mo's fitted energy and O₂'s fitted energy.", "Magnetism: antiferromagnetic, with no net moment. Spins are opposed in half of the Fe–Fe pairs at 3.89 Å and in all at 5.35 Å. The spins form (1 1 −1) layers 1.3 to 3.6 Å apart, two up and two down. The moments within atomic spheres, whose radii are about 0.4 of each atom's shortest bond and so grow with it, are Fe ±3.76, O1 ±0.12, O2 ±0.12 μB.", "This is the lowest state found from ten collinear starts. On the structure relaxed from parallel spins, rougher runs with fewer k-points give the states these energies in meV per Fe, by the share of Fe–Fe pairs that are opposed: this order (half at 3.89 Å and none at 8.73 Å), −6.9; half at 3.89 Å and half at 8.73 Å, −6.9; half at 3.89 Å and all at 8.73 Å, −6.8; all at 3.89 Å and all at 8.73 Å, −3.4; parallel, 0. With each relaxed and with the full k-points, this state lies 7.0 meV per Fe below parallel spins. The list leaves out further states, from −3.3 up.", "Occupations of the d shells' natural orbitals, out of 1 for each spin, with U = 3.5 eV on Fe and 4.38 eV on Mo: Fe, majority 1.00 × 2, 0.99 × 3 and minority 0.25, 0.21, 0.19, 0.14, 0.12; Mo, 0.41 × 2, 0.40 × 2, 0.39 in both spins.", "Band gap (PBE+U): 2.30 eV, direct. That is in the zone of the magnetic cell, which is twice as large as the crystal's primitive cell and folds its bands. Spin–orbit coupling, which is left out, may narrow this gap. In our tests on 266 insulators with bismuth, pooled over methods from PBE and r²SCAN to hybrids and G₀W₀, it took 0.45 eV off the gap in the median, and up to 1.7."]}, "run_times": {"this_calculation": ["The learned potential PET-OMat, first guess at the structure, which DFT may not use (36 atoms): 9 s on 4 vCPUs (Intel Xeon).", "PBE+U single point, 9 runs (spin-polarised): from 11 s (72 atoms, 6 k-points, light settings) to 31 s (36 atoms, 24 k-points) on 16 vCPUs, summing to 2.6 min.", "PBE+U single point, 5 runs (36 atoms, light settings): from 15 s (12 k-points) to 31 s (16 k-points, spin-polarised) on 4 vCPUs (AMD EPYC), summing to 2.1 min.", "PBE+U relaxation, 5 runs (spin-polarised): from 19 s (36 atoms, 24 k-points, 8 steps) to 2.7 min (72 atoms, 48 k-points, 5 steps) on 16 vCPUs, summing to 5.2 min.", "PBE+U single point with band energies, 3 runs (72 atoms, 48 k-points, spin-polarised): from 2.1 min (bands at 45 k-points) to 2.8 min (bands at 36 k-points) on 16 vCPUs (AMD EPYC), summing to 7.3 min.", "Together these used 4.2 vCPU-hours."]}}